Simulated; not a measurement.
{"formula": "Sb5O7I", "space_group": "P2_1/c", "property": "the band gap in LAK, TASK, mTASK or HLE17, semilocal stand-ins for a hybrid", "method": {"name": "a meta-GGA made for gaps, starting from the crystal as relaxed in r²SCAN+rVV10", "program": "VASP 6.6.1", "settings": {"functional": "TASK"}, "run_in": "TASK", "in_general": "Each meta-GGA is self-consistent on the ground state's structure and magnetic order, without spin–orbit coupling. Against measured gaps, our mean signed errors for s–p semiconductors and for insulators over 4.5 eV were: TASK +0.1 and −0.5 eV, mTASK +0.4 and +0.5, LAK −0.2 and −2.4, HLE17 −0.3 and −1.7, and r²SCAN −0.6 and −2.5. All were low for oxides with empty d shells, and TASK averaged −0.7 in oxides and fluorides. VASP gives the levels, and our own scripts find the band edges. Any check in GPAW calls Libxc through a wrapper of our own for LAK and HLE17, and makes some of its PAW files afresh."}, "values": {"band_gap_in_TASK_in_eV": 3.71, "excess_of_the_least_direct_gap_over_the_band_gap_in_TASK_in_eV": 0}, "structure": {"cell": {"a": 6.77, "b": 12.652, "c": 13.475, "beta": 121.19}, "sites": [["Sb", "4e", 0.0424, 0.2363, 0.0963], ["Sb", "4e", 0.3268, 0.241, 0.4332], ["Sb", "4e", 0.3263, 0.5506, 0.0814], ["Sb", "4e", 0.3308, 0.548, 0.5721], ["Sb", "4e", 0.3441, 0.7438, 0.2581], ["O", "4e", 0.0189, 0.6116, 0.5025], ["O", "4e", 0.102, 0.6709, 0.0418], ["O", "4e", 0.3383, 0.2479, 0.5869], ["O", "4e", 0.3964, 0.6681, 0.4948], ["O", "4e", 0.4578, 0.633, 0.7147], ["O", "4e", 0.4754, 0.6164, 0.004], ["O", "4e", 0.4804, 0.1383, 0.2766], ["I", "4e", 0.0318, 0.0051, 0.7446]], "relaxed_in": "r²SCAN+rVV10", "starting_structure": "a measured one from the Crystallography Open Database"}, "notes_on_the_results": {"notes": ["Band gap in TASK, by VASP, on the structure that r²SCAN+rVV10 gave: 3.71 eV, direct, at Γ.", "Band gap in r²SCAN+rVV10 itself, by our DFT code in the ground state: 2.98 eV, direct, at Γ."]}, "run_times": {"this_calculation": ["VASP, TASK ground state and band-edge search (52 atoms, 12 k-points): 60 min on 16 vCPUs (Intel Xeon)."]}}